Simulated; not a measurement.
{"formula": "BaMn2P2", "space_group": "I4/mmm", "property": "sound speeds, the Debye temperature, and rough estimates of the thermal conductivity", "method": {"name": "Christoffel's equation for sound, starting from the crystal as relaxed in revTPSS", "program": "VASP 6.6.1", "in_general": "The elastic constants, from strained cells in the ground state's own method, give the speeds and the Debye temperature. Cahill's model gives the conductivity of a glass, and Slack's formula a rough one for the crystal, with no scattering calculated and the anharmonicity guessed from Poisson's ratio. In our test on 51 measured crystals, with r²SCAN's elastic constants, Slack's was typically off by a factor of 2.6, either way. The ground state's own program gives the stresses. Our own scripts fit the elastic constants to them, and apply the published formulas."}, "values": {"longitudinal_sound_speed_of_a_polycrystal_in_km/s": null, "shear_sound_speed_of_a_polycrystal_in_km/s": null, "Debye_mean_of_the_sound_speeds_in_km/s": null, "highest_sound_speed_in_any_direction_in_km/s": null, "lowest_sound_speed_in_any_direction_in_km/s": null, "acoustic_impedance_of_a_polycrystal_in_MRayl": null, "Debye_temperature_from_the_elastic_constants_in_K": null, "least_lattice_thermal_conductivity_at_300_K_by_Cahill's_model_in_W/(m_K)": null, "lattice_thermal_conductivity_at_300_K_by_Slack's_formula_in_W/(m_K)": null}, "structure": {"cell": {"a": 3.918, "c": 12.814}, "sites": [["Ba", "2a", 0, 0, 0], ["Mn", "4d", 0, 0.5, 0.25], ["P", "4e", 0, 0, 0.3533]], "relaxed_in": "revTPSS", "starting_structure": "a measured one from the Crystallography Open Database"}, "notes_on_the_results": {"notes": ["Sound, from the elastic constants by VASP's revTPSS: not settled, since a strained cell's calculation failed."]}, "run_times": {"this_calculation": ["The learned potential PET-OMat, finite-difference Hessian to precondition DFT's relaxation (5 atoms): 11 s on 4 vCPUs (AMD EPYC).", "VASP, revTPSS relaxation in a fixed cell for the elastic constants, unfinished (5 atoms, 17×17×17 k-mesh, spin-polarised): 5.0 h on 32 vCPUs (AMD EPYC).", "Together these used 160 vCPU-hours."]}}